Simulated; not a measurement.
{"fragment": "CHOH", "formula": "CH2O", "covered_by": "CH*, 8 in the cell, or 7.8 a nm²", "face": "Ir(111)", "about": "Part of a network of reactions for the thermal atomic layer deposition of Ir on itself. The slab was cut from the crystal at rev-vdW-DF2's lattice (a = 3.859 Å), and is 11.1 Å thick, with its lowest 67% of atoms held. In rev-vdW-DF2's tests of this slab with Cl, CO and an adatom, a finer k-mesh than the energies' moved an energy of adsorption by up to 0.02 eV (1.0%), a wider cell (where the site was the same) by 0.05 eV (2.3%), and more held layers by 0.06 eV (2.9%), where the percentages are of those energies' mean size.", "method": "Plane-wave PAW DFT in our DFT code. rev-vdW-DF2 made the structures and vibrations, from starts that learned potentials proposed, and r²SCAN+rVV10, optB88-vdW and RPBE are single points on those structures. optB88-vdW is close kin to rev-vdW-DF2, so their agreement shows little. RPBE has no dispersion, so it binds large fragments too weakly, to the slab and to each other. A star marks what is adsorbed. Energies are electronic, with no zero-point energy unless they say so. PET-MAD ran with D3 dispersion. The slab is Ir96, with its lowest 64 atoms held, in a cell of 1.03 nm² by 27.5 Å, with a dipole correction. Its k-mesh is 2×2 shifted for structures and 3×3 shifted for energies, which are extrapolated from a Gaussian smearing of 0.2 eV. Each energy had a search for lower electronic states. rev-vdW-DF2's also tested for a magnet, and the other methods have spin only where it found one. In a bond or a structure the slab's atoms are marked (s) and the layer's (l), and z is from the slab's highest atom under the layer alone. Atoms count as bonded within 1.22 times the sum of their covalent radii plus 0.1 Å, and hollows of different stacking aren't told apart. Wavenumbers are with the slab held still, so by the reduced mass the stretch of a bond to one of its atoms is too low, by up to about half where that atom is much the lighter. The layer is held still too, so the stretch of a heavy atom's bond to one of its light atoms can be several times too low. The layer's copies are spectators, and whatever the equation names is added to them. Every structure has that same count, which stay whole on the slab but are arranged anew, and its energy is taken against the layer alone, as its own search arranged it, which needn't be the lowest way. What is added can squeeze the spectators into the rest of a small cell, which can cost more than on a wide face at this coverage. Only a metal atom that is added, bare or in a complex, may bond to spectators, and not if one of its ligands is their like. Any other bond to one counts as another species, and so as another step. Whether such a layer would form, or last at a process's temperature, isn't tested here.", "the_layer_alone_in_rev-vdW-DF2": {"copies_by_their_bonds": {"C to 3 Ir": 8}}, "known_errors": ["Against 9 binding energies of H, O and small molecules on Ru, Rh and Ir, derived from measurements, the mean absolute error was 0.33 eV (29% of the mean size) in rev-vdW-DF2, 0.49 (43%) in r²SCAN+rVV10, 0.33 (29%) in optB88-vdW and 0.29 (25%) in RPBE. In rev-vdW-DF2, all of them were too strong. RPBE's error is mostly that of NH₃ and two alkanes, which it binds too weakly or not at all. In rev-vdW-DF2, 7 differences between them of over 0.2 eV (0.61 on average) were 25% off, and 100% had the right sign. So rev-vdW-DF2 missed our pass mark (0.2 eV and 25%, with differences under 50% off and 85% right in sign). Trends between faces are barely tested. No measured case had a halogen, a precursor or a large ligand, or was on Mo or a compound.", "That check is of clean faces. Among spectators only two values were checked, water's binding among O on Ru and CO's barrier to burning among O on Rh (with 0.44 of a layer, against the measured 0.5), and the mean absolute error was 0.18 eV (20% of the mean size) in rev-vdW-DF2, 0.33 (37%) in r²SCAN+rVV10, 0.18 (21%) in optB88-vdW and 0.27 (30%) in RPBE. These are too few for a pass.", "A lower arrangement may exist. A fragment that is no step's reactant has seldom had such a start.", "Of 161 random states and tops on covered faces, a search twice as long from another seed found one lower by over 0.1 eV for 29 (18%), by 1.12 eV at most, and only a higher one for 25. It found one for 1 of the 2 that had none.", "In 14 random cases with no spin in the narrower cells, VASP's r²SCAN+rVV10 gave the saddles' heights over their two ends within 0.008 eV of this program's on average (1.0% of their mean size), and 0.04 eV at worst."], "search": "The learned potential PET-MAD relaxed 56 starts, and then 32 changes to the lowest. Some were set aside, as it broke up (2 starts). Another learned potential relaxed the lowest again. DFT relaxed 5 of the proposed structures.", "reaction": "CH4(g) + H2O(g) → CHOH* + 2 H2(g)", "its_energy_eV": {"covered": {"rev-vdW-DF2": 1.28, "r²SCAN+rVV10": 1.32, "optB88-vdW": 1.28, "RPBE": 2.08, "range": "0.80 eV, 54% of their mean size (0.04 eV without RPBE)", "signs": "agree"}, "clean": {"rev-vdW-DF2": 0.93, "r²SCAN+rVV10": 0.97, "optB88-vdW": 0.92, "RPBE": 1.55}}, "rise_from_the_clean_face_eV": {"rev-vdW-DF2": 0.35, "r²SCAN+rVV10": 0.36, "optB88-vdW": 0.36, "RPBE": 0.52, "range": "0.17 eV, 43% of their mean size (0.01 eV without RPBE)", "signs": "agree"}, "in_rev-vdW-DF2": {"bonded": "C to 1 Ir", "bonded_on_the_clean_face": "C to 1 Ir", "bonds_to_the_slab_Å": {"C1–Ir(s)": [1.9]}, "own_bonds_Å": {"C1–H2": 1.1, "C1–O3": 1.32, "O3–H4": 1.01}, "bader_charge_e": 0.08, "bader_charges_e": {"C1": 0.56, "H2": 0.06, "O3": -1.09, "H4": 0.55}, "work_function_eV": {"the_layer_alone": 4.19, "with_it": 4.14}, "wavenumbers_cm-1": "67 135 176 349 640 722 925 1188 1254 1390 2937 3014", "to_the_nearest_spectators_Å": ["H4–C(l) 2.50", "H2–C(l) 2.80", "C1–C(l) 3.20"], "structure_Å": "C1 0.00 0.00 1.91; H2 -0.53 -0.76 2.52; O3 0.61 0.86 2.71; H4 1.05 1.53 2.11; Ir(s) 0.00 -0.02 0.01; C(l) 1.38 3.83 1.18; C(l) -2.80 -1.68 1.16; C(l) -2.73 1.53 1.20"}, "run_times": ["a search for a fragment's layers with the learned potential PET-MAD (136 atoms): 1,180 s on 16 vCPUs (AMD EPYC).", "anneals by molecular dynamics, and relaxations with a learned potential, and not DFT (112 atoms): 98 s on one shared H100.", "relaxations with a learned potential, and not DFT, 2 runs (112 to 116 atoms): 1 s each on one shared H100.", "rev-vdW-DF2 relaxation of a slab in our DFT code, 10 runs (112 to 116 atoms): 75 to 541 s each on 16 vCPUs (AMD EPYC, Intel Xeon).", "rev-vdW-DF2 single point on a slab in our DFT code, with a search for lower electronic states, 3 runs (112 to 116 atoms): 88 to 520 s each on 16 vCPUs (AMD EPYC, Intel Xeon).", "a search for a fragment's poses with the learned potential PET-MAD (100 atoms): 173 s on 16 vCPUs (AMD EPYC).", "a search for a fragment's poses among spectators with the learned potential PET-MAD (116 atoms): 389 s on 16 vCPUs (AMD EPYC).", "r²SCAN+rVV10 single point on a slab in our DFT code, with a search for lower electronic states, 2 runs (112 to 116 atoms): 234 to 1,120 s each on 16 vCPUs (AMD EPYC, Intel Xeon).", "optB88-vdW single point on a slab in our DFT code, with a search for lower electronic states, 2 runs (112 to 116 atoms): 85 to 680 s each on 16 vCPUs (AMD EPYC, Intel Xeon).", "RPBE single point on a slab in our DFT code, with a search for lower electronic states, 2 runs (112 to 116 atoms): 56 to 70 s each on 16 vCPUs (AMD EPYC).", "rev-vdW-DF2 force constants of an adsorbate by finite differences in our DFT code (116 atoms): 592 s on 16 vCPUs (AMD EPYC)."]}